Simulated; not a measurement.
{"material": "amorphous Dy₀.₇Zr₀.₃O₁.₄₁N₀.₁₆ on InSb", "family": "amorphous insulators on silicon, germanium and other cubic channels", "design": {"channel": "InSb", "host": "Dy", "guest": "Zr", "share": 0.3, "nitrogen": 0.1}, "what": "one periodic stack of amorphous Dy₀.₇Zr₀.₃O₁.₄₁N₀.₁₆ and InSb(001), with two interfaces", "formula": "Dy47In48Zr20N11O106Sb40", "method": "A stack is periodic, with two abrupt interfaces on InSb(001), and has no native oxide, interlayer, hydrogen or fixed charge. Both of the channel's faces end in In. The insulator has just enough extra anions to take the electrons of the faces' cut bonds. The insulator was melted and quenched between the faces by the learned potential PET-MAD, with every mass set to 25 u, under restraints that keep the channel whole, its back bonds free of anions, the anions apart and the film unpolarised. Then r²SCAN relaxed it for up to about eight steps at one k-point, with the channel's inner planes held, and lined up the two sides by the potentials at their atoms. The insulator's edges are medians over 6 cells of the glass alone, which PET-MAD quenched and r²SCAN relaxed. They are from PBE0 with 1/ε∞ of exact exchange, in one snapshot of PET-MAD's zero-point and 300 K vibrations. The channel's edges are HSE06's at r²SCAN's lattice, with the valence edge raised as spin–orbit coupling raises r²SCAN's. The code is our DFT code, but for the channel's lattice and spin–orbit shift and the glass's ε∞, which are VASP's.", "check_against_measurements": {"summary": "This method failed its check, against internal photoemission from one group on 12 channels and photoemission from seven groups on silicon. Between channels, a change in the insulator's conduction edge over the channel's valence edge was 0.68 eV off (root mean square), where 0.5 was allowed and predicting no change gives 0.70. A change of insulator was 0.69 eV off for electrons, against 0.64, and 0.87 for holes, against 0.92. Without silica, both were about twice as far off as predicting no change. Against internal photoemission, the conduction edges of insulators other than silica lay 0.5 eV too low on silicon, on average, and 0.5 eV too high on germanium. Barriers for holes were 0.7 eV too high on average, and Al₂O₃'s and HfO₂'s on silicon 0.9 to 2.3 eV too high. Nine of the alloy channels weren't compared, SiGe among them. The channel's gap, which the barrier for electrons subtracts, is unchecked, as are the density, the permittivity and the bonds.", "properties": {}}, "known_limit": "Where our DFT code holds a lanthanide's 4f shell in the core, it uses pslibrary's PAW files with an added f projector. That projector was set by agreement with VASP, so a repeat in VASP isn't wholly independent.", "caveats": ["The potential feels no long-range field, and it sets where the ions near the interface end up, and so the interface's dipole. Melting eight pairs again in r²SCAN moved their mean barriers by up to 0.7 eV, and the standard errors leave that out.", "A stack has a gap if r²SCAN gives it over 0.3 eV at its one k-point. The others are averaged in, and the mean is unsound if they are the majority.", "The learned potential treated Dy as Y. DFT has Dy with its 4f shell in the core, so the edges leave out any 4f levels.", "By our own rule, a cell is partly crystallised if its cations' strongest Bragg peak is over half a perfect crystal's. Glassy ones have 0.15 to 0.4 of it, and some lie between.", "The hybrid's gaps of these glasses can miss those of real films by about 2 eV either way. Silica's is 9.9 eV against a measured 8.9 (Afanas'ev and Stesmans, 2000)."], "caution": "Some of these results are doubtful; see the notes after them.", "this_stack": {"electron_barrier_ev": 2.694, "hole_barrier_ev": 1.911, "r2scan_gap_at_one_k_point_ev": 1.005}, "mean_of_all_stacks": {"electron_barrier_ev": 2.885, "hole_barrier_ev": 1.721, "percent_with_a_gap": 80.0}, "partly_crystallised": false, "strongest_bragg_peak_of_the_cations": 0.226, "mean_atom_of_the_channel_faces": {"bonds_to_insulator_anions": 2.125, "bonds_to_insulator_cations": 0.25, "bonds_along_the_face": 0.0, "share_with_under_four_bonds": 0.0}, "largest_force_left_ev_angstrom": 0.082, "quench_ps": 13.8, "structure_from_learned_potential": {"lattice_angstrom": [[13.113, 0.0, 0.0], [0.0, 13.113, 0.0], [0.0, 0.0, 34.3]], "sites_fractional": [["In", 0.9991, 0.01, 0.477], ["In", 0.25, 0.1742, 0.4799], ["In", 0.0327, 0.518, 0.4638], ["In", 0.2515, 0.7307, 0.4734], ["In", 0.5726, 0.0056, 0.4821], ["In", 0.7487, 0.2067, 0.4933], ["In", 0.5328, 0.5129, 0.4748], ["In", 0.7166, 0.7316, 0.4824], ["Sb", 0.1457, 0.3601, 0.4288], ["Sb", 0.4055, 0.1089, 0.4316], ["Sb", 0.1293, 0.8785, 0.4337], ["Sb", 0.3873, 0.62, 0.4269], ["Sb", 0.6433, 0.3588, 0.438], ["Sb", 0.8734, 0.1322, 0.4301], ["Sb", 0.6388, 0.8683, 0.4267], ["Sb", 0.8696, 0.6322, 0.4334], ["In", 0.0041, 0.257, 0.3816], ["In", 0.256, 0.002, 0.3839], ["In", 0.0006, 0.7532, 0.3843], ["In", 0.2513, 0.5002, 0.3811], ["In", 0.5059, 0.2568, 0.3844], ["In", 0.7563, 0.0052, 0.3809], ["In", 0.4994, 0.7524, 0.3803], ["In", 0.7512, 0.4971, 0.3852], ["Sb", 0.125, 0.125, 0.3345], ["Sb", 0.375, 0.375, 0.3345], ["Sb", 0.125, 0.625, 0.3345], ["Sb", 0.375, 0.875, 0.3345], ["Sb", 0.625, 0.125, 0.3345], ["Sb", 0.875, 0.375, 0.3345], ["Sb", 0.625, 0.625, 0.3345], ["Sb", 0.875, 0.875, 0.3345], ["In", 0.0, 0.0, 0.2867], ["In", 0.25, 0.25, 0.2867], ["In", 0.0, 0.5, 0.2867], ["In", 0.25, 0.75, 0.2867], ["In", 0.5, 0.0, 0.2867], ["In", 0.75, 0.25, 0.2867], ["In", 0.5, 0.5, 0.2867], ["In", 0.75, 0.75, 0.2867], ["Sb", 0.125, 0.375, 0.2389], ["Sb", 0.375, 0.125, 0.2389], ["Sb", 0.125, 0.875, 0.2389], ["Sb", 0.375, 0.625, 0.2389], ["Sb", 0.625, 0.375, 0.2389], ["Sb", 0.875, 0.125, 0.2389], ["Sb", 0.625, 0.875, 0.2389], ["Sb", 0.875, 0.625, 0.2389], ["In", 0.0, 0.25, 0.1912], ["In", 0.25, 0.0, 0.1912], ["In", 0.0, 0.75, 0.1912], ["In", 0.25, 0.5, 0.1912], ["In", 0.5, 0.25, 0.1912], ["In", 0.75, 0.0, 0.1912], ["In", 0.5, 0.75, 0.1912], ["In", 0.75, 0.5, 0.1912], ["Sb", 0.125, 0.125, 0.1434], ["Sb", 0.375, 0.375, 0.1434], ["Sb", 0.125, 0.625, 0.1434], ["Sb", 0.375, 0.875, 0.1434], ["Sb", 0.625, 0.125, 0.1434], ["Sb", 0.875, 0.375, 0.1434], ["Sb", 0.625, 0.625, 0.1434], ["Sb", 0.875, 0.875, 0.1434], ["In", 0.0039, 1.0, 0.0914], ["In", 0.2464, 0.2503, 0.0952], ["In", 0.9927, 0.5022, 0.0949], ["In", 0.2423, 0.7662, 0.0941], ["In", 0.5124, 0.9898, 0.0939], ["In", 0.7612, 0.2391, 0.0929], ["In", 0.5028, 0.4996, 0.0992], ["In", 0.7473, 0.7562, 0.0933], ["Sb", 0.113, 0.3689, 0.0485], ["Sb", 0.375, 0.1242, 0.0479], ["Sb", 0.1355, 0.8898, 0.0375], ["Sb", 0.3995, 0.6504, 0.0562], ["Sb", 0.6117, 0.365, 0.0523], ["Sb", 0.8799, 0.1133, 0.0353], ["Sb", 0.6185, 0.8616, 0.0407], ["Sb", 0.8654, 0.6191, 0.044], ["In", 0.016, 0.234, 0.986], ["In", 0.2543, 0.0524, 0.9853], ["In", 0.039, 0.7085, 0.007], ["In", 0.2611, 0.5164, 0.0258], ["In", 0.4376, 0.3006, 0.0083], ["In", 0.7542, 0.962, 0.9876], ["In", 0.4921, 0.7, 0.9839], ["In", 0.6963, 0.5101, 0.0036], ["O", 0.3382, 0.4299, 0.6691], ["Zr", 0.2726, 0.9565, 0.8866], ["O", 0.4163, 0.9708, 0.8582], ["O", 0.0993, 0.263, 0.7527], ["O", 0.4669, 0.178, 0.7883], ["N", 0.6598, 0.0974, 0.5246], ["Zr", 0.4485, 0.5286, 0.6524], ["O", 0.0046, 0.4569, 0.7407], ["O", 0.7892, 0.6194, 0.9119], ["N", 0.2435, 0.8341, 0.6567], ["Dy", 0.3886, 0.4085, 0.7368], ["O", 0.7465, 0.1893, 0.8743], ["Zr", 0.0928, 0.695, 0.8381], ["Dy", 0.0317, 0.2747, 0.5133], ["Dy", 0.8906, 0.251, 0.6021], ["Dy", 0.5895, 0.3623, 0.5875], ["O", 0.1731, 0.6237, 0.9955], ["O", 0.5457, 0.1244, 0.9031], ["Dy", 0.4232, 0.875, 0.8043], ["Dy", 0.5813, 0.142, 0.8375], ["O", 0.1771, 0.1838, 0.9648], ["N", 0.0516, 0.7968, 0.7827], ["Dy", 0.2025, 0.1338, 0.7216], ["Dy", 0.2021, 0.6751, 0.9352], ["O", 0.9237, 0.9926, 0.5283], ["Dy", 0.9871, 0.1764, 0.79], ["Dy", 0.573, 0.8661, 0.5712], ["O", 0.2737, 0.1457, 0.8643], ["Dy", 0.3964, 0.6163, 0.5599], ["Dy", 0.8092, 0.8299, 0.6568], ["Zr", 0.7941, 0.0422, 0.8902], ["Zr", 0.7299, 0.0607, 0.5838], ["O", 0.1045, 0.4097, 0.8434], ["Zr", 0.5578, 0.6475, 0.7956], ["Dy", 0.2179, 0.559, 0.6754], ["Dy", 0.6545, 0.2338, 0.9315], ["O", 0.8469, 0.9782, 0.8362], ["O", 0.5231, 0.7093, 0.5817], ["O", 0.2526, 0.5029, 0.7369], ["O", 0.3536, 0.2498, 0.7158], ["O", 0.2637, 0.3209, 0.9065], ["O", 0.8554, 0.2863, 0.5313], ["Dy", 0.2047, 0.1609, 0.5745], ["Dy", 0.0302, 0.3337, 0.6939], ["O", 0.352, 0.0349, 0.9345], ["O", 0.0985, 0.1311, 0.4921], ["O", 0.1449, 0.6021, 0.7908], ["O", 0.4471, 0.2644, 0.8543], ["Dy", 0.1388, 0.4274, 0.7798], ["Dy", 0.7261, 0.1989, 0.7592], ["O", 0.4764, 0.2855, 0.5484], ["O", 0.1619, 0.9588, 0.721], ["O", 0.1263, 0.6291, 0.4898], ["Dy", 0.0003, 0.9396, 0.5775], ["Dy", 0.5299, 0.4209, 0.8374], ["Zr", 0.7678, 0.7045, 0.7436], ["O", 0.3832, 0.6364, 0.6942], ["O", 0.2981, 0.8145, 0.9067], ["Zr", 0.8565, 0.4539, 0.5464], ["O", 0.5855, 0.8769, 0.802], ["Zr", 0.1933, 0.3717, 0.9541], ["O", 0.2854, 0.8187, 0.7641], ["O", 0.0154, 0.1529, 0.852], ["O", 0.7854, 0.7747, 0.8674], ["O", 0.3121, 0.0915, 0.5297], ["Dy", 0.9157, 0.7911, 0.913], ["O", 0.5185, 0.4449, 0.6996], ["O", 0.4107, 0.7031, 0.8181], ["O", 0.7765, 0.8732, 0.7702], ["O", 0.6672, 0.9669, 0.8741], ["Dy", 0.128, 0.1867, 0.8965], ["Dy", 0.3591, 0.2688, 0.6477], ["O", 0.1136, 0.4331, 0.6561], ["O", 0.9021, 0.7584, 0.7179], ["Dy", 0.0211, 0.9768, 0.8564], ["N", 0.465, 0.8497, 0.6715], ["O", 0.7302, 0.9226, 0.6076], ["O", 0.1128, 0.676, 0.696], ["Zr", 0.5467, 0.7291, 0.6999], ["O", 0.7969, 0.561, 0.711], ["Zr", 0.3303, 0.2096, 0.8152], ["O", 0.4989, 0.2989, 0.9492], ["O", 0.7452, 0.4631, 0.8101], ["Dy", 0.1065, 0.423, 0.5937], ["O", 0.3333, 0.6208, 0.6218], ["Dy", 0.3368, 0.3811, 0.5473], ["O", 0.4012, 0.8971, 0.5964], ["Dy", 0.839, 0.451, 0.7581], ["O", 0.7959, 0.6984, 0.6165], ["O", 0.1674, 0.4993, 0.9223], ["Dy", 0.471, 0.1237, 0.554], ["Dy", 0.6592, 0.2535, 0.6674], ["O", 0.8926, 0.264, 0.6657], ["Dy", 0.0065, 0.4559, 0.8915], ["N", 0.6013, 0.5799, 0.9576], ["O", 0.5472, 0.8293, 0.9562], ["O", 0.0281, 0.7677, 0.5536], ["O", 0.3784, 0.6317, 0.9434], ["O", 0.4653, 0.4745, 0.5961], ["Dy", 0.8056, 0.6076, 0.8408], ["O", 0.6417, 0.2825, 0.8108], ["O", 0.8561, 0.2871, 0.7934], ["O", 0.6274, 0.6132, 0.504], ["O", 0.7049, 0.7096, 0.8006], ["Zr", 0.7259, 0.8713, 0.8278], ["Dy", 0.2978, 0.925, 0.5488], ["O", 0.7206, 0.2058, 0.6063], ["O", 0.6942, 0.7895, 0.538], ["O", 0.7048, 0.4611, 0.5587], ["Dy", 0.0163, 0.6491, 0.747], ["O", 0.2128, 0.9167, 0.8338], ["O", 0.9809, 0.6096, 0.8589], ["Zr", 0.6666, 0.4936, 0.6922], ["O", 0.734, 0.0814, 0.9455], ["Zr", 0.3654, 0.7761, 0.6344], ["Zr", 0.7281, 0.4784, 0.9161], ["Dy", 0.9222, 0.9239, 0.7537], ["Dy", 0.3287, 0.9018, 0.7105], ["O", 0.7192, 0.3536, 0.721], ["O", 0.3513, 0.065, 0.6896], ["O", 0.4566, 0.974, 0.7504], ["Dy", 0.4092, 0.6903, 0.8816], ["O", 0.0861, 0.1736, 0.6779], ["O", 0.1554, 0.9937, 0.5736], ["N", 0.5993, 0.1269, 0.711], ["O", 0.2275, 0.5202, 0.559], ["N", 0.8425, 0.4307, 0.8799], ["Dy", 0.684, 0.6368, 0.5696], ["O", 0.4159, 0.4947, 0.8797], ["Dy", 0.4537, 0.0137, 0.6407], ["N", 0.0458, 0.3217, 0.9355], ["O", 0.3587, 0.1238, 0.6066], ["Zr", 0.453, 0.1252, 0.734], ["O", 0.5734, 0.0404, 0.5969], ["O", 0.6697, 0.0687, 0.7899], ["Dy", 0.6291, 0.95, 0.7459], ["O", 0.7364, 0.3844, 0.9608], ["O", 0.8794, 0.1104, 0.7408], ["O", 0.4777, 0.9504, 0.5268], ["O", 0.2127, 0.2847, 0.5226], ["N", 0.3352, 0.4121, 0.9846], ["O", 0.0507, 0.2528, 0.5753], ["Zr", 0.1566, 0.9061, 0.7796], ["N", 0.6843, 0.8042, 0.7038], ["O", 0.9367, 0.9405, 0.6888], ["O", 0.2544, 0.3153, 0.6001], ["O", 0.9172, 0.9681, 0.9086], ["Dy", 0.6692, 0.7386, 0.921], ["O", 0.6252, 0.6161, 0.7398], ["O", 0.9696, 0.8165, 0.6261], ["Dy", 0.2546, 0.4617, 0.8662], ["Zr", 0.7713, 0.3331, 0.842], ["O", 0.0413, 0.7252, 0.9465], ["O", 0.0389, 0.8132, 0.8692], ["O", 0.5415, 0.7865, 0.8813], ["O", 0.9227, 0.4176, 0.5945], ["O", 0.2929, 0.357, 0.8019], ["O", 0.9988, 0.4427, 0.5173], ["O", 0.7827, 0.8374, 0.9507], ["O", 0.1383, 0.0194, 0.9022], ["O", 0.2779, 0.1057, 0.776], ["O", 0.8542, 0.6087, 0.5488], ["O", 0.4633, 0.5168, 0.7834], ["O", 0.4183, 0.5015, 0.5153], ["O", 0.6722, 0.4116, 0.643], ["O", 0.2194, 0.6385, 0.8686], ["Dy", 0.4561, 0.4769, 0.9416], ["Dy", 0.9367, 0.102, 0.6781], ["Dy", 0.5186, 0.944, 0.9089], ["O", 0.5178, 0.2634, 0.6357], ["O", 0.6379, 0.375, 0.886], ["Zr", 0.9381, 0.6876, 0.591], ["Dy", 0.3263, 0.652, 0.7625], ["O", 0.0589, 0.5944, 0.5944], ["O", 0.5968, 0.5777, 0.8464], ["O", 0.8754, 0.612, 0.7804], ["O", 0.5835, 0.6096, 0.6603], ["Dy", 0.3966, 0.1977, 0.9099], ["N", 0.2749, 0.7463, 0.5371], ["Dy", 0.0819, 0.8315, 0.6776], ["O", 0.8894, 0.0764, 0.6098], ["O", 0.4773, 0.7467, 0.7524], ["O", 0.0405, 0.0154, 0.7881], ["Zr", 0.1463, 0.6547, 0.5468]]}, "structure_after_r2scan": {"lattice_angstrom": [[13.113, 0.0, 0.0], [0.0, 13.113, 0.0], [0.0, 0.0, 34.3]], "sites_fractional": [["In", 0.0044, 0.0023, 0.4767], ["In", 0.2455, 0.1774, 0.4792], ["In", 0.0313, 0.5102, 0.4672], ["In", 0.2506, 0.7192, 0.4769], ["In", 0.5671, 0.0026, 0.4824], ["In", 0.7434, 0.1997, 0.4941], ["In", 0.5301, 0.5085, 0.4769], ["In", 0.7182, 0.727, 0.4837], ["Sb", 0.1451, 0.3587, 0.429], ["Sb", 0.4031, 0.109, 0.4319], ["Sb", 0.1346, 0.8705, 0.4341], ["Sb", 0.3879, 0.6172, 0.4279], ["Sb", 0.6408, 0.3556, 0.4387], ["Sb", 0.8748, 0.1271, 0.4315], ["Sb", 0.6401, 0.8656, 0.4278], ["Sb", 0.8719, 0.6276, 0.435], ["In", 0.0017, 0.2549, 0.3824], ["In", 0.2557, 0.0003, 0.3839], ["In", 0.9993, 0.7499, 0.3846], ["In", 0.2508, 0.4994, 0.3814], ["In", 0.5047, 0.2555, 0.3844], ["In", 0.7552, 0.0039, 0.3815], ["In", 0.4991, 0.7529, 0.3812], ["In", 0.7503, 0.4953, 0.3859], ["Sb", 0.125, 0.125, 0.3345], ["Sb", 0.375, 0.375, 0.3345], ["Sb", 0.125, 0.625, 0.3345], ["Sb", 0.375, 0.875, 0.3345], ["Sb", 0.625, 0.125, 0.3345], ["Sb", 0.875, 0.375, 0.3345], ["Sb", 0.625, 0.625, 0.3345], ["Sb", 0.875, 0.875, 0.3345], ["In", 0.0, 0.0, 0.2867], ["In", 0.25, 0.25, 0.2867], ["In", 0.0, 0.5, 0.2867], ["In", 0.25, 0.75, 0.2867], ["In", 0.5, 0.0, 0.2867], ["In", 0.75, 0.25, 0.2867], ["In", 0.5, 0.5, 0.2867], ["In", 0.75, 0.75, 0.2867], ["Sb", 0.125, 0.375, 0.2389], ["Sb", 0.375, 0.125, 0.2389], ["Sb", 0.125, 0.875, 0.2389], ["Sb", 0.375, 0.625, 0.2389], ["Sb", 0.625, 0.375, 0.2389], ["Sb", 0.875, 0.125, 0.2389], ["Sb", 0.625, 0.875, 0.2389], ["Sb", 0.875, 0.625, 0.2389], ["In", 0.0, 0.25, 0.1912], ["In", 0.25, 0.0, 0.1912], ["In", 0.0, 0.75, 0.1912], ["In", 0.25, 0.5, 0.1912], ["In", 0.5, 0.25, 0.1912], ["In", 0.75, 0.0, 0.1912], ["In", 0.5, 0.75, 0.1912], ["In", 0.75, 0.5, 0.1912], ["Sb", 0.125, 0.125, 0.1434], ["Sb", 0.375, 0.375, 0.1434], ["Sb", 0.125, 0.625, 0.1434], ["Sb", 0.375, 0.875, 0.1434], ["Sb", 0.625, 0.125, 0.1434], ["Sb", 0.875, 0.375, 0.1434], ["Sb", 0.625, 0.625, 0.1434], ["Sb", 0.875, 0.875, 0.1434], ["In", 0.9996, 0.0024, 0.0911], ["In", 0.2445, 0.2509, 0.0953], ["In", 0.9879, 0.5049, 0.0944], ["In", 0.2402, 0.7672, 0.094], ["In", 0.5083, 0.9941, 0.0933], ["In", 0.7591, 0.2396, 0.0924], ["In", 0.5005, 0.5011, 0.0994], ["In", 0.7463, 0.7577, 0.0926], ["Sb", 0.1093, 0.37, 0.0493], ["Sb", 0.3647, 0.12, 0.0465], ["Sb", 0.1277, 0.8858, 0.0376], ["Sb", 0.395, 0.6499, 0.0556], ["Sb", 0.6004, 0.3587, 0.053], ["Sb", 0.8729, 0.1121, 0.0355], ["Sb", 0.6098, 0.8598, 0.0418], ["Sb", 0.8573, 0.6164, 0.0422], ["In", 0.0118, 0.234, 0.9889], ["In", 0.2387, 0.0431, 0.9844], ["In", 0.033, 0.7049, 0.005], ["In", 0.2543, 0.5174, 0.024], ["In", 0.423, 0.2993, 0.0082], ["In", 0.7429, 0.9589, 0.9874], ["In", 0.4726, 0.6905, 0.9809], ["In", 0.6788, 0.505, 0.0039], ["O", 0.316, 0.4213, 0.6692], ["Zr", 0.2565, 0.9526, 0.8848], ["O", 0.4014, 0.9695, 0.8575], ["O", 0.0738, 0.2589, 0.7524], ["O", 0.4435, 0.1644, 0.7891], ["N", 0.6546, 0.0906, 0.5259], ["Zr", 0.4254, 0.5234, 0.6547], ["O", 0.9748, 0.45, 0.7417], ["O", 0.7708, 0.6115, 0.9121], ["N", 0.2165, 0.8332, 0.6558], ["Dy", 0.362, 0.409, 0.7359], ["O", 0.7233, 0.1849, 0.8751], ["Zr", 0.0723, 0.6897, 0.8367], ["Dy", 0.0219, 0.2651, 0.5145], ["Dy", 0.8769, 0.2417, 0.602], ["Dy", 0.5776, 0.3587, 0.5892], ["O", 0.1666, 0.6222, 0.9927], ["O", 0.5256, 0.1186, 0.9041], ["Dy", 0.3938, 0.8744, 0.8027], ["Dy", 0.5567, 0.133, 0.8382], ["O", 0.158, 0.1716, 0.9653], ["N", 0.03, 0.7933, 0.7812], ["Dy", 0.1827, 0.1335, 0.721], ["Dy", 0.1923, 0.6746, 0.9306], ["O", 0.9309, 0.9792, 0.5276], ["Dy", 0.9643, 0.1721, 0.7902], ["Dy", 0.5664, 0.8602, 0.571], ["O", 0.2546, 0.1408, 0.8646], ["Dy", 0.3921, 0.6096, 0.5623], ["Dy", 0.7931, 0.8241, 0.6577], ["Zr", 0.7747, 0.0365, 0.889], ["Zr", 0.716, 0.0558, 0.5856], ["O", 0.0812, 0.4031, 0.8436], ["Zr", 0.5298, 0.65, 0.7931], ["Dy", 0.1924, 0.5506, 0.6753], ["Dy", 0.6355, 0.2253, 0.9316], ["O", 0.8247, 0.969, 0.8368], ["O", 0.5207, 0.7028, 0.5801], ["O", 0.2192, 0.4932, 0.7362], ["O", 0.3347, 0.2458, 0.7168], ["O", 0.2444, 0.3174, 0.9056], ["O", 0.8474, 0.2792, 0.5328], ["Dy", 0.1983, 0.1541, 0.5729], ["Dy", 0.0001, 0.3281, 0.6948], ["O", 0.3347, 0.0287, 0.9338], ["O", 0.0979, 0.126, 0.493], ["O", 0.1171, 0.5947, 0.7902], ["O", 0.4275, 0.2592, 0.854], ["Dy", 0.1124, 0.4191, 0.7793], ["Dy", 0.7032, 0.1927, 0.7606], ["O", 0.4671, 0.2813, 0.5494], ["O", 0.1417, 0.9594, 0.7208], ["O", 0.1236, 0.6219, 0.4932], ["Dy", 0.0017, 0.9252, 0.5771], ["Dy", 0.5122, 0.419, 0.8356], ["Zr", 0.7433, 0.7003, 0.7449], ["O", 0.3553, 0.6135, 0.6993], ["O", 0.2853, 0.812, 0.905], ["Zr", 0.8481, 0.4465, 0.5482], ["O", 0.5588, 0.8655, 0.8015], ["Zr", 0.1781, 0.3761, 0.9522], ["O", 0.2602, 0.8149, 0.7613], ["O", 0.9948, 0.1489, 0.8528], ["O", 0.766, 0.7694, 0.8684], ["O", 0.3081, 0.0906, 0.5282], ["Dy", 0.9018, 0.7865, 0.912], ["O", 0.4976, 0.4382, 0.7003], ["O", 0.3846, 0.7068, 0.8165], ["O", 0.7521, 0.8643, 0.7716], ["O", 0.6448, 0.9636, 0.8741], ["Dy", 0.1099, 0.1826, 0.8969], ["Dy", 0.349, 0.2623, 0.6485], ["O", 0.0921, 0.4201, 0.6573], ["O", 0.8772, 0.7515, 0.7191], ["Dy", 0.0009, 0.9742, 0.8565], ["N", 0.4368, 0.8404, 0.6685], ["O", 0.7131, 0.9148, 0.6089], ["O", 0.089, 0.6681, 0.6966], ["Zr", 0.5248, 0.7269, 0.6983], ["O", 0.774, 0.5571, 0.7131], ["Zr", 0.3091, 0.2057, 0.8153], ["O", 0.4808, 0.2911, 0.9494], ["O", 0.7112, 0.4612, 0.8139], ["Dy", 0.0963, 0.411, 0.5946], ["O", 0.3207, 0.6219, 0.6236], ["Dy", 0.3284, 0.3772, 0.5492], ["O", 0.3858, 0.8998, 0.5941], ["Dy", 0.8113, 0.4469, 0.7607], ["O", 0.7869, 0.6908, 0.6179], ["O", 0.151, 0.4993, 0.92], ["Dy", 0.4632, 0.12, 0.5546], ["Dy", 0.6535, 0.2509, 0.668], ["O", 0.8608, 0.2549, 0.6662], ["Dy", 0.9884, 0.4534, 0.8914], ["N", 0.5847, 0.5731, 0.9581], ["O", 0.5312, 0.8236, 0.9575], ["O", 0.0223, 0.7587, 0.5568], ["O", 0.3652, 0.6235, 0.9401], ["O", 0.4472, 0.4668, 0.598], ["Dy", 0.7857, 0.6053, 0.8419], ["O", 0.619, 0.274, 0.8118], ["O", 0.8325, 0.2849, 0.7948], ["O", 0.63, 0.607, 0.5042], ["O", 0.6804, 0.7019, 0.8023], ["Zr", 0.6985, 0.8632, 0.8289], ["Dy", 0.2938, 0.9223, 0.5437], ["O", 0.7061, 0.2042, 0.6054], ["O", 0.6897, 0.7852, 0.5387], ["O", 0.6972, 0.4561, 0.5607], ["Dy", 0.9907, 0.6404, 0.7468], ["O", 0.2028, 0.9128, 0.831], ["O", 0.9593, 0.6083, 0.8602], ["Zr", 0.6442, 0.4901, 0.6934], ["O", 0.7153, 0.0744, 0.9452], ["Zr", 0.335, 0.7805, 0.6295], ["Zr", 0.7143, 0.4692, 0.9176], ["Dy", 0.8995, 0.9147, 0.7556], ["Dy", 0.3061, 0.8991, 0.7084], ["O", 0.6981, 0.3516, 0.7229], ["O", 0.3332, 0.0635, 0.6884], ["O", 0.4347, 0.9691, 0.7486], ["Dy", 0.4107, 0.6725, 0.8774], ["O", 0.0566, 0.1689, 0.6798], ["O", 0.1537, 0.9855, 0.5711], ["N", 0.5818, 0.1237, 0.7123], ["O", 0.2197, 0.5121, 0.5615], ["N", 0.8254, 0.4186, 0.8812], ["Dy", 0.6792, 0.6316, 0.5698], ["O", 0.3957, 0.4832, 0.8786], ["Dy", 0.4384, 0.0092, 0.6399], ["N", 0.0332, 0.3211, 0.9376], ["O", 0.3496, 0.1212, 0.6058], ["Zr", 0.4352, 0.1216, 0.7333], ["O", 0.5606, 0.0351, 0.5979], ["O", 0.6493, 0.06, 0.7916], ["Dy", 0.6075, 0.9446, 0.7469], ["O", 0.7171, 0.3762, 0.9626], ["O", 0.8557, 0.1074, 0.7423], ["O", 0.4719, 0.9452, 0.5262], ["O", 0.2038, 0.2819, 0.5236], ["N", 0.3213, 0.409, 0.9833], ["O", 0.0407, 0.2424, 0.5759], ["Zr", 0.1348, 0.9043, 0.7786], ["N", 0.6602, 0.8017, 0.704], ["O", 0.9133, 0.9329, 0.6909], ["O", 0.2429, 0.3077, 0.6008], ["O", 0.8981, 0.9632, 0.9085], ["Dy", 0.6563, 0.735, 0.9229], ["O", 0.6017, 0.6141, 0.7395], ["O", 0.9563, 0.811, 0.6279], ["Dy", 0.2349, 0.4566, 0.8634], ["Zr", 0.7473, 0.3269, 0.8432], ["O", 0.0298, 0.7229, 0.9452], ["O", 0.024, 0.8105, 0.8682], ["O", 0.5319, 0.7823, 0.8824], ["O", 0.9132, 0.4085, 0.5962], ["O", 0.2694, 0.3533, 0.8026], ["O", 0.9934, 0.4335, 0.5196], ["O", 0.7705, 0.8317, 0.952], ["O", 0.1211, 0.0143, 0.9009], ["O", 0.247, 0.1048, 0.7772], ["O", 0.8506, 0.6014, 0.5509], ["O", 0.4346, 0.5176, 0.7824], ["O", 0.4141, 0.4977, 0.517], ["O", 0.6579, 0.4086, 0.6446], ["O", 0.1989, 0.6323, 0.8656], ["Dy", 0.4437, 0.4661, 0.939], ["Dy", 0.9114, 0.0947, 0.6796], ["Dy", 0.4981, 0.937, 0.9092], ["O", 0.508, 0.2597, 0.637], ["O", 0.6151, 0.3772, 0.8872], ["Zr", 0.9311, 0.6789, 0.5941], ["Dy", 0.2992, 0.6475, 0.7613], ["O", 0.0541, 0.5866, 0.5985], ["O", 0.5491, 0.5857, 0.8468], ["O", 0.851, 0.6064, 0.7822], ["O", 0.5601, 0.605, 0.661], ["Dy", 0.3773, 0.1926, 0.9097], ["N", 0.2705, 0.7389, 0.5412], ["Dy", 0.0603, 0.8257, 0.6804], ["O", 0.8693, 0.0702, 0.6106], ["O", 0.4509, 0.744, 0.7501], ["O", 0.016, 0.0103, 0.7892], ["Zr", 0.1415, 0.6468, 0.5504]]}, "definitions": "The barrier for holes is the channel's valence edge less the insulator's, and that for electrons is the insulator's conduction edge less the channel's. By our own rule, the glass's valence edge passes over one filled level for every 20 anions, which in oxides usually puts it 0.2 to 0.7 eV under the highest, and with nitrogen can put it further. Its conduction edge passes over up to as many empty levels that are spread over fewer than ten atoms.", "notes_on_the_results": {"caveats": ["The channel has next to no gap in this calculation, and any that the real one has would lower the barrier for electrons."]}, "run_times": ["r²SCAN and HSE06 on the channel's crystal in our DFT code (8 atoms): 59 s on 16 vCPUs (AMD EPYC).", "melt, quench and vibrations of the glass with PET-MAD, 6 runs (103 atoms): 1,175 to 1,328 s each on 4 vCPUs (Intel Xeon).", "r²SCAN relaxation of the glass in our DFT code, 6 runs (103 atoms): 231 to 883 s each on 16 vCPUs (AMD EPYC, Intel Xeon).", "levels of the glass in our DFT code, once with HSE06 and twice with dielectric-dependent PBE0, 6 runs (103 atoms): 333 to 841 s each on 16 vCPUs (AMD EPYC, Intel Xeon).", "melt and quench of the insulator on the channel with PET-MAD, 10 runs (272 atoms): 705 to 1,383 s each on 16 vCPUs (AMD EPYC, Intel Xeon).", "r²SCAN relaxation of the stack in our DFT code, 10 runs (272 atoms): 564 to 2,180 s each on 16 vCPUs (Intel Xeon)."]}